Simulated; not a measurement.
{"formula": "Ba3MgNb2O9", "space_group": "P-3m1", "property": "spin–orbit splittings at the band edges", "method": {"name": "r²SCAN with spin–orbit coupling", "program": "dft", "known_error": "In our tests on 11 semiconductors with no atom heavier than tellurium, r²SCAN's split-off energies were typically 5% under the measured ones (in Carrier and Wei, arXiv:cond-mat/0403409), while its gaps are usually too narrow, and its spin splittings have had only one test against measurement (Sakano et al., arXiv:1205.3005)."}, "notes": ["The bands, and so the gap, were made self-consistent with spin–orbit coupling, with no atom moved.", "The crystal has an inversion, which with time reversal keeps every level twofold, so no band's spins are split.", "The remaining notes are on the crystal's structure and ground state.", "In a wide-gap oxide of Ti, V, Nb, Ta, Mo or W, the gap in r²SCAN is typically 0 to 15% below the measured edge of absorption, by our tests."], "caution": "Some of these results are doubtful; see the notes after them.", "values": {"r²SCAN_gap_without_the_coupling_eV": 3.3, "r²SCAN_gap_with_the_coupling_eV": 3.28, "valence_top_at": "A", "conduction_bottom_at": "Γ", "valence_spin_splitting_meV": 0, "valence_spin_splitting_coefficient_α_eV_Å": 0, "conduction_spin_splitting_meV": 0, "conduction_spin_splitting_coefficient_α_eV_Å": 0}, "structure": {"cell": {"a": 5.785, "c": 7.1}, "sites": [["Ba", "1a", 0, 0, 0], ["Ba", "2d", "1/3", "2/3", 0.3331], ["Mg", "1b", 0, 0, 0.5], ["Nb", "2d", "1/3", "2/3", 0.8211], ["O", "3e", 0.5, 0, 0], ["O", "6i", 0.1718, 0.8282, 0.6745]], "relaxed_in": "r²SCAN", "starting_structure": "a measured one from the Crystallography Open Database"}, "ground_state": {"method": "r²SCAN", "program": "dft", "energy_above_hull_meV_per_atom": 0, "magnetic_order": "none"}, "notes_on_the_results": {"notes": ["Without the coupling, the valence edge at A has three levels within 3.5 meV. With it, the second pair of levels there lies 2.9 meV lower than the first, and the third 20 meV lower. The closest fit to one threefold level has a split-off energy of 18 meV. That doesn't count as a value, since unrelated levels can fit so small an energy by chance.", "Without the coupling, the conduction edge at Γ has three levels within 140 meV. With it, the second pair of levels there lies 129 meV higher than the first, and the third 187 meV higher. The closest fit to one threefold level has a split-off energy of 79 meV, with the reverse of the coupling's sign in p orbitals. That doesn't count as a value, since unrelated levels can fit an energy so far under their spread by chance."]}, "run_times": {"this_property": ["r²SCAN+SOC single point with band energies (15 atoms, 4×4×4 k-mesh, with a search for the band edges): 66 s on 16 vCPUs (AMD EPYC)."]}}